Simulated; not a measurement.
{"formula": "W5Mn", "space_group": "Cmmm", "property": "magnetic ground state among collinear orders", "method": {"name": "r²SCAN", "program": "dft", "known_error": "On metals of V to Ni other than oxides and halides in our tests, it told rightly whether a magnet has a net moment or is an antiferromagnet in 82 of 96, made strong magnets' net moments 14% too large on average, and gave moments to 13 of 22 that have no magnetic order. Its competing phases and elements may have used any of our builds. Put on one zero, their energies agreed within 0.13 meV per atom in nine of ten, but about one magnetic run in fifty ended in another state."}, "notes": ["The moments are spins alone, and a site's is that within a sphere whose radius is about 0.4 of its atom's shortest bond.", "A label such as W1 counts that element's sites, in the structure's order.", "The values with spin–orbit coupling rest on a further run, with no atom moved and the spins started along c. All the others leave it out.", "The polarisation is averaged over about 0.1 eV.", "Moments that are too large can reverse the polarisation's sign, as they do in iron.", "In our tests r²SCAN made most magnetic metals' net moments too large, a few by over half. A weak moment can be several times too large, and even a large one may not be real."], "caution": "Some of these results are doubtful; see the notes after them.", "structure": {"cell": {"a": 4.422, "b": 13.242, "c": 3.157}, "sites": [["W", "2a", 0, 0, 0], ["W", "4i", 0, 0.3346, 0], ["W", "4j", 0, 0.1645, 0.5], ["Mn", "2c", 0.5, 0, 0.5]], "relaxed_in": "r²SCAN", "starting_structure": "a calculated one from the Alexandria database"}, "values": {"magnetic_order": "ferromagnetic", "kind_of_order_is_decided_in_this_method": true, "net_moment_μB_per_formula_unit": 2.09, "magnetisation_T": 0.26, "site_moments_μB": {"W1": -0.27, "W2": -0.19, "W3": 0.07, "Mn": 2.86}, "spin_polarisation_at_fermi_level_percent": 36, "with_spin_orbit": {"sizes_of_spin_moments_μB": {"W": {"from": 0.07, "to": 0.25}, "Mn": 2.89}, "net_spin_moment_μB_per_formula_unit": 2.23}, "without_it_on_the_same_k_points": {"sizes_of_spin_moments_μB": {"W": {"from": 0.07, "to": 0.26}, "Mn": 2.87}, "net_spin_moment_μB_per_formula_unit": 2.17}, "list_of_orders": [{"order": "parallel spins", "energy_meV_per_magnetic_atom": 0}, {"order": "spins opposed in none of the Mn–Mn pairs at 3.16 Å, none at 4.42 Å and half at 6.98 Å", "energy_meV_per_magnetic_atom": 27}, {"order": "spins opposed in none of the Mn–Mn pairs at 3.16 Å, none at 4.42 Å and all at 6.98 Å", "energy_meV_per_magnetic_atom": 56}, {"order": "spins opposed in half of the Mn–Mn pairs at 3.16 Å, all at 4.42 Å and half at 6.98 Å", "energy_meV_per_magnetic_atom": 94}, {"order": "spins opposed in all of the Mn–Mn pairs at 3.16 Å, all at 4.42 Å and half at 6.98 Å", "energy_meV_per_magnetic_atom": 109}]}, "ground_state": {"method": "r²SCAN", "program": "dft", "energy_above_hull_meV_per_atom": 106}, "notes_on_the_results": {"notes": ["By their coarse meshes of k-points, the list's energies can be several meV off.", "The opposed moments on W are too small to count in the order's name, and over 0.5 μB they would make it ferrimagnetic.", "This is the lowest state found from ten collinear starts. The list's distances and energies, per Mn, are from rougher runs with fewer k-points, on the structure relaxed from parallel spins. With the two compared states relaxed and with the full k-points, the best other state of short period (spins opposed in none of the pairs at 3.16 Å, none at 4.42 Å and all at 6.98 Å) lies 40 meV per Mn higher. An order that turns over less often, as with two layers up and two down, or unevenly, as with one spin in four, lies closer to parallel spins, at +19.9 meV per Mn with the full k-points, but isn't counted as the best other state. The list leaves out further states, from +110 up."]}}